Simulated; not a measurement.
{"compound": "Cr(C13H14)(CO)3", "formula": "C16H14CrO3", "g_per_mol": 306.3, "ligands_with_charges_guessed_from_their_bond_lengths": {"C13H14": "C=CCC1=C(C)Cc2ccccc21, bound by 6 C", "CO": "[C-]#[O+], bound by 1 C"}, "crystal": "The start is a measured structure (at 173 K, Christophe Werlé et al., 2013, doi:10.1021/ja312003q; COD 4119303). As it's used here, it's in P2_1/c and is made of molecules, with 4 C16H14CrO3 in a primitive cell.", "method": "Plane-wave PAW DFT in VASP 6.6.1, at 520 eV, without spin–orbit coupling. rev-vdW-DF2 relaxed the crystal, with its cell and in its starting symmetry unless a mode at Γ proved clearly unstable, and the free molecule. r²SCAN-D4, r²SCAN+rVV10 and, in all but the dearest crystals, PBE0-D4 are single points on those structures. The compound is taken to stay this crystal and to evaporate whole: melting, other crystal forms, the loss of a ligand and decomposition weren't calculated, so a value doesn't show that it can be sublimed. Each molecule is in a cube that keeps it over 9 Å from its images, with a dipole correction. The crystal's k-mesh is 2×2×2 for its energies, in a primitive cell of 8.7×12.3×13.1 Å, and repeats over at least 10.5 Å for its relaxation. PBE0's exact exchange is cut off at 7 Å in both phases. No larger or smaller molecule was tried in the vapour. Its vibrations weren't calculated, so it has no vapour pressure, and the crystal's stability is untested.", "known_errors": ["In a check against measurements, rev-vdW-DF2 met our marks for enthalpies and temperatures, but missed our mark for changes between like compounds. They're mostly halides, carbonyls, cyclopentadienyls and β-diketonates, with no amide or alkoxide. Some vibrations, single points and gases' shapes were redone after its first scores.", "On 69 measured crystals the enthalpy's mean error was 13% in rev-vdW-DF2, 13% in r²SCAN-D4, 19% in r²SCAN+rVV10 and 11% in PBE0-D4, with biases of +8%, +3%, +17% and +3%. Part of that is the measurements', as two of one compound differ by 13% on average, in the 39 that have several. In rev-vdW-DF2 the change between 92 like pairs was off by 14 kJ/mol (81% of its mean size), with the right sign in 40 of the 53 changes of 10 kJ/mol or more.", "On 29, the kelvins at which a measured pressure is reached were off by 8%, 12%, 8% and 12%, in that order of methods, and the pressures by a mean 1.0, 1.6, 1.0 and 1.7 powers of ten. For the 16 metal-organics, hypothetical packings included, log10 of the calculated pressure over the measured one averaged +1.2, +1.9, +0.1 and +2.4, and 9 M(acac)3's entropies of sublimation were 12 to 20% too high, which r²SCAN+rVV10's high enthalpies offset.", "Hypothetical packings were off by 24% in 25 enthalpies and 15% in 6 temperatures, in rev-vdW-DF2. The worst temperature, ZrBr4's, was off by -44%.", "A second DFT program, our DFT code, repeated 44 early crystals' static energies on the same structures. It differed by a mean 1.5% in r²SCAN+rVV10, but was always lower in rev-vdW-DF2: by 4 to 7% for compounds with carbon, and by up to 18% for halides.", "In small crystals, 680 eV (six tested) or finer grids (five) moved the static energies by 0.6% at most. Another 3 Å on the least vacuum and the mesh's least repeat (eleven) moved them by up to 0.3%, or 2% in SbI3. A larger cell for the vibrations moved six crystals' entropies by up to 1.6%, and their lowest optical modes by up to 7%, but in 39 whose first cell had forces of over 0.04 eV/Å it moved the entropy by up to 6%, and in 17 of those a low mode by 10 to 58%. ", "For a random 30 early molecules of over 35 atoms, a longer search of the gas's shapes, from another seed, gained at most 0.6 kJ/mol (0.3% of the static energy). "], "spin": {"net_unpaired_electrons": "0", "about": "No other spin of the crystal's own molecule was calculated."}, "sublimation": [{"change": "Cr(C13H14)(CO)3, crystal → Cr(C13H14)(CO)3, gas", "static_energy_kJ_per_mol": {"rev-vdW-DF2": 128.6, "r²SCAN-D4": 122.5, "r²SCAN+rVV10": 136.1, "PBE0-D4": 118.4, "range": "17.7 kJ/mol, 14% of their mean size"}, "enthalpy_at_298_K_kJ_per_mol_guessed_as_2RT_less": {"rev-vdW-DF2": 123.6, "r²SCAN-D4": 117.6, "r²SCAN+rVV10": 131.1, "PBE0-D4": 113.4, "range": "17.7 kJ/mol, 15% of their mean size"}}], "parts_of_the_first_static_energy_kJ_per_mol": {"parting_the_rigid_molecules_in_rev-vdW-DF2": 133.1, "their_relaxing_in_the_gas_in_rev-vdW-DF2": -4.5, "the_D4_term_of_r²SCAN-D4": 67.9, "the_D4_term_of_PBE0-D4": 112.2}, "in_rev-vdW-DF2": {"mean_bonds_Å": {"measured": {"Cr–C": 2.101}, "relaxed_crystal": {"Cr–C": 2.1}, "gas": {"Cr–C": 2.089}}, "crystal": {"density_g_per_cm3": 1.49, "short_contacts_between_molecules_Å": {"C···H": 2.69, "O···H": 2.42, "C···C": 3.38}, "space_group": "P2_1/c", "hall_symbol": "-P 2ybc", "cell_Å_and_degrees": [8.651, 13.14, 13.374, 90.0, 116.115, 90.0], "fractional_sites": "Cr 0.2979 0.1036 0.1466; O 0.9948 0.2441 0.0719; O 0.4881 0.2259 0.3535; O 0.1561 0.9766 0.2732; C 0.1143 0.1889 0.1017; C 0.4100 0.1784 0.2717; C 0.2099 0.0273 0.2229; C 0.6750 0.9226 0.4508; C 0.7487 0.0016 0.4259; C 0.7827 0.1676 0.2361; C 0.7310 0.0728 0.2495; C 0.9451 0.2207 0.3099; C 0.8218 0.9983 0.3422; C 0.6463 0.2201 0.1354; C 0.2872 0.9708 0.0417; C 0.2335 0.0577 0.9730; C 0.4498 0.9690 0.1373; C 0.3415 0.1454 0.9984; C 0.5584 0.0543 0.1604; C 0.5027 0.1433 0.0913; H 0.6663 0.8484 0.4112; H 0.6232 0.9285 0.5119; H 0.7578 0.0754 0.4667; H 0.0392 0.1689 0.3712; H 0.9171 0.2818 0.3563; H 0.0032 0.2578 0.2607; H 0.9604 0.0165 0.3837; H 0.8107 0.9203 0.3087; H 0.6081 0.2940 0.1572; H 0.6933 0.2382 0.0727; H 0.2019 0.9050 0.0229; H 0.1073 0.0587 0.9014; H 0.4882 0.9022 0.1911; H 0.2981 0.2130 0.9461"}, "gas": {"Cr(C13H14)(CO)3": {"search": "The learned potential OrbMol-v2 relaxed 40 shaken starts, with any groups turned, and no other isomer tried. DFT relaxed the shape that it has in the crystal's start, and the potential's lowest. They ended within 0.3 kJ/mol. One ring was then turned halfway to its next atom and it was relaxed again, which gained under 0.3 kJ/mol, if anything.", "ligand_atoms_at_bonding_distance": "Cr has 9 C", "dipole_D": 6.41, "structure_Å": "Cr -0.877 -0.696 -0.136; O -3.430 -1.435 -1.531; O -1.173 2.140 -1.054; O -2.446 -0.024 2.333; C -2.436 -1.142 -0.985; C -1.097 1.027 -0.687; C -1.846 -0.291 1.364; C 0.808 1.893 3.370; C 1.145 2.162 2.108; C 2.248 1.335 -1.137; C 2.045 0.927 0.143; C 2.892 2.589 -1.619; C 2.384 1.642 1.418; C 1.665 0.345 -2.123; C 0.158 -2.371 0.855; C -0.094 -2.719 -0.488; C 0.851 -1.165 1.175; C 0.359 -1.882 -1.554; C 1.324 -0.351 0.127; C 1.057 -0.709 -1.237; H 1.435 1.262 4.006; H -0.107 2.289 3.813; H 0.491 2.790 1.491; H 3.316 3.186 -0.801; H 2.158 3.218 -2.153; H 3.699 2.368 -2.338; H 3.062 2.484 1.195; H 2.930 0.968 2.104; H 0.924 0.822 -2.790; H 2.447 -0.083 -2.778; H -0.235 -2.996 1.657; H -0.677 -3.611 -0.714; H 0.982 -0.868 2.216; H 0.124 -2.137 -2.589"}}}, "run_times": ["r²SCAN single point on a molecule, to choose its spin, in VASP (34 atoms): 77 s on 16 vCPUs (Intel Xeon).", "rev-vdW-DF2 relaxation of a crystal and its cell in VASP (136 atoms): 3,678 s on 16 vCPUs (Intel Xeon).", "single points on a crystal, up to r²SCAN+rVV10, in VASP (136 atoms): 1,492 s on 16 vCPUs (AMD EPYC).", "single points on a crystal, up to PBE0, in VASP (136 atoms): 7,756 s on 32 vCPUs (Intel Xeon).", "rev-vdW-DF2 single point on a molecule in its crystal's shape, in VASP (34 atoms): 179 s on 16 vCPUs (AMD EPYC).", "a search of a molecule's shapes, with the learned potential OrbMol-v2 (34 atoms): 116 s on 8 vCPUs (Intel Xeon).", "rev-vdW-DF2 relaxation of a molecule in VASP, 3 runs (34 atoms): 1,980 to 2,647 s each on 16 vCPUs (AMD EPYC).", "single points on a molecule, up to r²SCAN+rVV10, in VASP (34 atoms): 326 s on 16 vCPUs (AMD EPYC).", "single points on a molecule, up to PBE0, in VASP (34 atoms): 284 s on 16 vCPUs (AMD EPYC)."]}